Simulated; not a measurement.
{"formula": "Tl2PbCu2Br6", "space_group": "C2/m", "property": "Bader charges", "method": {"name": "r²SCAN+rVV10, with Bader's analysis of the density", "program": "our DFT code", "known_error": "In our tests on over 100 crystals, our DFT code's and VASP's mean charges of an element differed by 0.01 e in the median, and by about 0.3 e at most, in perchlorates, where our DFT code's match a calculation with all the electrons."}, "notes": ["A Bader charge is not an oxidation state: in a salt it's usually smaller, and in an alloy it also counts how the atoms share the space.", "Our own script averages the atoms' charges, and gives any maximum of the density on a bond between two like atoms of a non-metal or metalloid to those atoms.", "The values leave out spin–orbit coupling.", "The remaining notes are on the crystal's structure and ground state.", "r²SCAN binds monovalent Cu in halides too weakly against divalent Cu and the metal, by 0.3 to 0.5 eV for each Cu atom in our tests against measurement. So it makes the real CuCl, CuBr and CuI unstable, and halides with less Cu too stable.", "r²SCAN+rVV10 puts Cu's and Ag's filled d levels too high, so such a compound's gap is typically 1 to 2 eV too narrow, and can close.", "With spin–orbit coupling a gap in r²SCAN+rVV10 is usually too narrow, so it needn't be nearer the real one than the gap without."], "structure": {"cell": {"a": 13.443, "b": 7.719, "c": 7.844, "beta": 121.12}, "sites": [["Tl", "4i", 0.2406, 0, 0.7124], ["Pb", "2a", 0, 0, 0], ["Cu", "4i", 0.4565, 0, 0.3099], ["Br", "4i", 0.2532, 0, 0.1443], ["Br", "8j", 0.0668, 0.2532, 0.3323]], "relaxed_in": "r²SCAN+rVV10", "starting_structure": "a calculated one from the Alexandria database"}, "values": {"mean_charges_e": {"Tl": 0.72, "Pb": 1.18, "Cu": 0.5, "Br": -0.6}, "mean_basin_volumes_Å3": {"Tl": 35.0, "Pb": 25.2, "Cu": 16.0, "Br": 36.8}}, "ground_state": {"method": "r²SCAN+rVV10", "program": "our DFT code", "energy_above_hull_meV_per_atom": 81, "magnetic_order": "none"}, "run_times": {"this_property": ["Our DFT code, r²SCAN+rVV10 single point with Bader charges (11 atoms, 120 k-points): 21 s on 16 vCPUs (Intel Xeon)."]}}